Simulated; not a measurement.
{"subject": "A step of wet etching: the In–O bond of InCl₂(H₂O)–OIn(OH)₂(H₂O), attacked in water by OH⁻, with 3 further water molecules", "context": "The cluster is a free molecule that stands for one site of In₂O₃, with no lattice to hold it. A metal starts with at most four neighbours here, fewer than it has in many solids, and so may react far more easily than its film. Its levels include its uptake of water, which is taken to be fast, so they aren't like for like with a nonmetal's. It can take up only the case's own few waters, which it shares with any second metal, so it may still have too few. The etchant is met in TMAH, KOH and ammonia baths. Clusters and etchants are crossed systematically, so this needn't be a workable etch, and one step's rate isn't a film's etch rate.", "cluster_smiles": "[OH][In]([OH])(<-[OH2])[O:2][In:1](<-[OH2])([Cl])[Cl]", "etchant_smiles": "[OH-:3]", "numbered_atoms": "1 is the centre, 2 leaves it, and 3 or an atom like it attacks. Protons on N, O, S and halogens are free to move, so the names are of the starting forms.", "total_charge": -1, "method": {"search": "A learned potential (OrbMol-v2), with a correction for the solvent that we fitted to DFT, searched at random for the complexes, intermediates and saddles, with protons passing directly or by way of the other molecules. It kept only paths on which the named etchant breaks the named bond, though a water may bind the centre too, and which leave the cluster's other bonds whole. So an attack by another of the molecules, on another bond or on a capping group may be faster. It also left out structures with a further bridge to a metal, which can be much lower. Most of that search ran on a quicker network that we taught to copy the potential, which then refined the lowest. A second search tried more of the waters on each metal, and other ways of sharing them and their protons, at the minima and saddles of the likelier paths, and a third did so again at those that then seemed to decide the barrier. DFT converged those that seemed clearly lower, and ωB97M-V chose among them. B3LYP-D4 binds each of a metal's ligands about 10 kJ/mol more weakly than ωB97M-V. That, and its liking for H₃O⁺, were then allowed for in choosing those forms, the paths and the side wells. All structures are closed shells, so no path by way of radicals, or of the solid's own electrons and holes, was searched.", "structures_and_vibrations": "B3LYP-D4 in PySCF, in a C-PCM continuum of water with SMD's radii (but at least 2 Å for metals), then converged the lowest candidates, followed each saddle downhill to both its ends by relaxations in short steps, and gave the vibrations, by differences of its forces. Its basis is def2-SVP on H to F, and def2-TZVP on heavier atoms without the main groups' f functions, with diffuse functions on N, chalcogens and halogens. Every structure, vibration and energy here is from DFT or beyond. ", "energies": "Final energies are single points by PySCF, in the def2-TZVPD basis with density fitting, in SMD's continuum of water at 25 °C, with SMD18's radii for Br and I and at least 2 Å for each metal. Elements past Kr have def2's scalar-relativistic core potentials, and there is no other relativity, no spin–orbit coupling and no counterpoise correction. The second continuum is C-PCM, with 1.2 times the van der Waals radii (1.32 Å for H, and at least 2.4 Å for metals) and no surface tensions. The values in a vacuum are on the same structures. There most ions with two or more negative charges don't bind their last electrons, which only the basis holds in. CCSD(T) is a composite estimate of its basis limit in a vacuum, with ωB97M-V's solvation energy added: Hartree–Fock in quadruple zeta, MP2's correlation extrapolated from triple and quadruple zeta (both by PySCF), and Psi4's DLPNO-CCSD(T) less its local MP2 in triple zeta, with its normal cut-offs, but for a tight one on pairs and looser ones on triples. The bases are jun-cc-pV(n+d)Z for H, B to F and Al to Cl, cc-pwCVnZ for the d block, and aug-cc-pwCVnZ less its highest diffuse shell for the heavier p block, with core potentials from Cu on. The d block's outer cores and the heavier p block's d shells are correlated, and other cores are frozen. On 14 small reactions of ours, the local approximation was 0.014 eV (0.6% of their mean size) from canonical CCSD(T) on average, and at most 0.04 eV (3%), and bound every complex a little too weakly.", "charges_and_bond_orders": "Charges, Wiberg's bond orders (both in intrinsic atomic orbitals) and frontier levels are ωB97M-V's in SMD. Atoms are numbered by their lines in that point's own structure, and angles are in degrees.", "free_energies": "A free energy adds to each method's energy the zero-point and thermal terms of a rigid rotor and harmonic oscillator, with Grimme's free-rotor entropy for soft modes, at 1 mol/L. Each state is the lowest arrangement that was found for it, with no symmetry number or entropy of conformers, so values are for one bond. Changes of conformer and of hydrogen bonds, the moves of protons away from an intermediate's centre or within the reactants' and products' complexes, and a metal's uptake of water are all taken to be fast.", "barriers_and_rates": "The barrier is the largest rise in free energy along the path, from the separate reactants, their complex, or any intermediate that is reached before that rise's top. B3LYP-D4, with estimated thermal terms, judges which minima off the path are so reached. But where such a minimum seemed deep enough to raise the barrier, and its way in lay within about 30 kJ/mol of that top, ωB97M-V at 25 °C settles it for all methods. Every method's barrier is along the path that is lowest by ωB97M-V, which needn't be its own lowest. Rates are Eyring's, with no tunnelling or recrossing. The continuum is that of pure water at 25 °C at every temperature, which is a rough stand-in for a hot or concentrated bath, and its own entropy is counted in the energy. Bringing molecules together costs a gas's entropy here, so a barrier from the separate reactants probably grows too fast with temperature, by roughly 15 kJ/mol in 100 K, and these rates give no reliable activation energy."}, "known_errors": "These calculations missed their check against measurements, in every method. On 31 measured rates of molecules in water, ωB97M-V's barriers are 13 kJ/mol (17%) off on average, which is over a hundredfold in rate. It orders 49 of 53 clearly different pairs of molecules' rates rightly, but its differences are about as far off as the measured ones are large. Against 19 etch rates of Si, Ge and their compounds, each taken as one site's barrier, it's 27 kJ/mol (30%) off, and orders only 16 of 21 clear pairs rightly, so it doesn't predict selectivities. Its 22 activation energies are 30 kJ/mol (51%) too low on average. No molecule tested an oxidation, fluoride's attack on Si, or any bond of Si or Ge but Si–O, and nothing tested HfO₂, ZrO₂, a low-k film or any III–V compound but AlN. For metals, ωB97M-V's barriers are 15 kJ/mol (29%) too low on average for eight exchanges on dissolved Al and Ga. Against nine etch rates of metals' oxides they are 44 (54%) too low, and order only 8 of 14 clear pairs rightly. Water's own path also runs in such a bath, so a barrier above water's doesn't mean that this etchant slows the step. In our own tests, three new searches in place of the one, with an earlier and less thorough way of following them up, moved 102 barriers by 4 kJ/mol (6%) on average, 13 of them by over 10, and by at most 26. Converging and vibrating the structures again in a triple-zeta basis on every atom moved 21 smaller cases' barriers by 1.2 kJ/mol (1.4%) on average, and by at most 4. The forces leave out the grid's response. Adding it, on a finer grid, moved 34 structures' free energies by 0.3 kJ/mol on average (0.4% of a typical barrier), and by at most 3.", "separate_reactants": {"about": "The zero of every level is the cluster alone at 1 mol/L, and the etchant together with its waters at 1 mol/L, each in the continuum. The cluster's form has OH(In) and OH(In)(In) in place of the named form's O(In)(In) and OH₂(In), since none was found that is clearly lower by ωB97M-V. Its metal has taken up no more water there, so the other levels include any that it then binds.", "cluster": {"centre": "In6", "centre's_charge": 1.39, "centre's_neighbours": [{"atoms": "In6–O5", "group": "OH(In), which leaves", "length_ang": 2.118, "bond_order": 0.41, "charge": -0.9, "hydrogen_bonds_accepted": 0}, {"atoms": "In6–O7", "group": "OH", "length_ang": 2.068, "bond_order": 0.52, "charge": -0.9, "hydrogen_bonds_accepted": 1, "angle_from_the_leaving_atom": 98}, {"atoms": "In6–Cl8", "group": "Cl", "length_ang": 2.393, "bond_order": 0.75, "charge": -0.5, "hydrogen_bonds_accepted": 0, "angle_from_the_leaving_atom": 107}, {"atoms": "In6–Cl9", "group": "Cl", "length_ang": 2.396, "bond_order": 0.74, "charge": -0.5, "hydrogen_bonds_accepted": 0, "angle_from_the_leaving_atom": 109}], "highest_filled_eV": -10.834, "lowest_empty_eV": -0.277, "imaginary_modes_counted_as_real_per_cm": ["16i"]}, "etchant_with_its_waters": {"molecules": "OH⁻ + 3 H₂O", "highest_filled_eV": -9.85}}, "mechanism": "hydrolysis, in which the metal's uptake of water isn't counted as a step of its own", "lowest_path_found": [{"point": "the reactants' complex", "molecules": "In₂H₁₁O₈Cl₂⁻ + H₂O", "free_energy_at_25_C_kJ_per_mol": {"ωB97M-V": -79.8, "PBE0-D3(BJ)": -57.9, "r²SCAN-D4": -87.1, "LC-ωPBE-D3(BJ)": -62.0, "ωB97M-V in C-PCM": -127.8}, "energy_without_thermal_terms_by_ωB97M-V_kJ_per_mol": -173.3, "centre": "In6", "centre's_charge": 1.32, "centre's_neighbours": [{"atoms": "In6–O5", "group": "OH(In), which leaves", "length_ang": 2.195, "bond_order": 0.34, "charge": -0.91, "hydrogen_bonds_accepted": 0}, {"atoms": "In6–O7", "group": "OH₂", "length_ang": 2.3, "bond_order": 0.26, "charge": -0.77, "hydrogen_bonds_accepted": 0, "angle_from_the_leaving_atom": 86}, {"atoms": "In6–Cl8", "group": "Cl", "length_ang": 2.508, "bond_order": 0.6, "charge": -0.59, "hydrogen_bonds_accepted": 0, "angle_from_the_leaving_atom": 167}, {"atoms": "In6–Cl9", "group": "Cl", "length_ang": 2.513, "bond_order": 0.6, "charge": -0.6, "hydrogen_bonds_accepted": 0, "angle_from_the_leaving_atom": 91}, {"atoms": "In6–O10", "group": "OH", "length_ang": 2.126, "bond_order": 0.45, "charge": -0.94, "hydrogen_bonds_accepted": 1, "angle_from_the_leaving_atom": 91}, {"atoms": "In6–O11", "group": "OH₂", "length_ang": 2.334, "bond_order": 0.25, "charge": -0.74, "hydrogen_bonds_accepted": 0, "angle_from_the_leaving_atom": 81}]}, {"point": "saddle 1", "what": "Between the two ends of its descents, In6–O5 breaks.", "unstable_mode_per_cm": "85i", "that_mode_mostly_changes": ["O5–In6"], "free_energy_at_25_C_kJ_per_mol": {"ωB97M-V": -51.0, "PBE0-D3(BJ)": -35.1, "r²SCAN-D4": -60.0, "LC-ωPBE-D3(BJ)": -37.1, "ωB97M-V in C-PCM": -94.8}, "energy_without_thermal_terms_by_ωB97M-V_kJ_per_mol": -138.4, "centre": "In6", "centre's_charge": 1.31, "centre's_neighbours": [{"atoms": "In6–O5", "group": "OH(In), which leaves", "length_ang": 3.058, "bond_order": 0.07, "charge": -0.99, "hydrogen_bonds_accepted": 0}, {"atoms": "In6–O4", "group": "OH", "length_ang": 2.097, "bond_order": 0.47, "charge": -0.92, "hydrogen_bonds_accepted": 2, "angle_from_the_leaving_atom": 64}, {"atoms": "In6–O7", "group": "OH", "length_ang": 2.102, "bond_order": 0.48, "charge": -0.92, "hydrogen_bonds_accepted": 1, "angle_from_the_leaving_atom": 80}, {"atoms": "In6–Cl8", "group": "Cl", "length_ang": 2.522, "bond_order": 0.59, "charge": -0.6, "hydrogen_bonds_accepted": 0, "angle_from_the_leaving_atom": 84}, {"atoms": "In6–Cl9", "group": "Cl", "length_ang": 2.473, "bond_order": 0.64, "charge": -0.57, "hydrogen_bonds_accepted": 0, "angle_from_the_leaving_atom": 173}, {"atoms": "In6–O10", "group": "OH₂", "length_ang": 2.291, "bond_order": 0.26, "charge": -0.77, "hydrogen_bonds_accepted": 0, "angle_from_the_leaving_atom": 91}]}, {"point": "the products' complex", "molecules": "InH₉O₆ + InH₄O₃Cl₂⁻", "free_energy_at_25_C_kJ_per_mol": {"ωB97M-V": -57.9, "PBE0-D3(BJ)": -37.2, "r²SCAN-D4": -65.7, "LC-ωPBE-D3(BJ)": -42.7, "ωB97M-V in C-PCM": -98.0}, "energy_without_thermal_terms_by_ωB97M-V_kJ_per_mol": -131.1, "centre": "In6", "centre's_charge": 1.33, "centre's_neighbours": [{"atoms": "In6–O5", "group": "OH₂(In), which leaves", "length_ang": 3.626, "bond_order": 0, "charge": -0.76, "hydrogen_bonds_accepted": 0}, {"atoms": "In6–O7", "group": "OH", "length_ang": 2.099, "bond_order": 0.47, "charge": -0.93, "hydrogen_bonds_accepted": 1}, {"atoms": "In6–Cl8", "group": "Cl", "length_ang": 2.442, "bond_order": 0.68, "charge": -0.55, "hydrogen_bonds_accepted": 0}, {"atoms": "In6–Cl9", "group": "Cl", "length_ang": 2.519, "bond_order": 0.59, "charge": -0.6, "hydrogen_bonds_accepted": 0}, {"atoms": "In6–O10", "group": "OH", "length_ang": 2.097, "bond_order": 0.48, "charge": -0.93, "hydrogen_bonds_accepted": 1}, {"atoms": "In6–O11", "group": "OH₂", "length_ang": 2.294, "bond_order": 0.26, "charge": -0.78, "hydrogen_bonds_accepted": 0}]}], "barrier": {"at_25_C_kJ_per_mol": {"ωB97M-V": 28.8, "PBE0-D3(BJ)": 22.8, "r²SCAN-D4": 27.2, "LC-ωPBE-D3(BJ)": 24.9, "ωB97M-V in C-PCM": 33.0}, "range_over_the_methods_kJ_per_mol": 10.2, "that_range_as_percent_of_ωB97M-V's_barrier": 35, "by_ωB97M-V_it_runs": "from the reactants' complex to saddle 1", "its_parts_by_ωB97M-V_kJ_per_mol": {"energy_in_a_vacuum": 43.3, "the_continuum": -8.3, "zero_point_energy": -4.8, "thermal_enthalpy": 0.0, "minus_T_times_entropy": -1.4}, "the_same_rise_by_the_structures'_B3LYP-D4_kJ_per_mol": 26.7}, "rates": [{"celsius": 25, "barrier_by_ωB97M-V_kJ_per_mol": 28.8, "log10_of_the_rate_per_second_with_1_mol_per_L_of_etchant": {"ωB97M-V": 7.7, "PBE0-D3(BJ)": 8.8, "r²SCAN-D4": 8.0, "LC-ωPBE-D3(BJ)": 8.4, "ωB97M-V in C-PCM": 7.0}}, {"celsius": 80, "barrier_by_ωB97M-V_kJ_per_mol": 28.9, "log10_of_the_rate_per_second_with_1_mol_per_L_of_etchant": {"ωB97M-V": 8.6, "PBE0-D3(BJ)": 9.5, "r²SCAN-D4": 8.8, "LC-ωPBE-D3(BJ)": 9.2, "ωB97M-V in C-PCM": 8.0}}], "net_reaction": {"about": "That bond's reaction with the neutral reagent, between separate molecules in the continuum with no explicit water, each at 1 mol/L but for water, which is pure. The form of [OH][In]([OH])(<-[OH2])[O][In](<-[OH2])([Cl])[Cl] that is used has OH(In) and OH(In)(In) in place of the named form's O(In)(In) and OH₂(In), since none was found that is clearly lower by ωB97M-V. Against eight measured equilibria, ωB97M-V's net reactions are 28 kJ/mol (109%) too favourable for the four in which HF replaces a borate's OH, and 6 (47%) off on average for the rest.", "smiles": "O + [OH][In]([OH])(<-[OH2])[O][In](<-[OH2])([Cl])[Cl] >> [OH][In](<-[OH2])([Cl])[Cl] + [OH][In]([OH])([OH])<-[OH2]", "free_energy_at_25_C_kJ_per_mol": {"ωB97M-V": 41.2, "PBE0-D3(BJ)": 46.3, "r²SCAN-D4": 44.8, "LC-ωPBE-D3(BJ)": 46.3, "CCSD(T)": 41.1, "ωB97M-V in C-PCM": 45.7}, "energy_without_thermal_terms_by_ωB97M-V_kJ_per_mol": 71.7}, "starts_in_the_search": 12582, "series": ["MCl₂(H₂O)–OM(OH)₂(H₂O), in which what changes is the element M", "InCl₂(H₂O)–OIn(OH)₂(H₂O) with each etchant"], "structures_ang": {"the separate cluster": ["O -0.999 3.155 0.331", "In 0.206 1.524 0.447", "O 2.016 1.496 1.379", "O 0.513 0.874 -1.607", "O -0.950 -0.185 0.965", "In -0.608 -2.135 0.211", "O -0.025 -1.596 -1.698", "Cl -2.702 -3.293 0.275", "Cl 1.088 -3.208 1.520", "H -0.567 3.906 0.769", "H 2.294 0.572 1.488", "H -0.043 1.347 -2.248", "H -1.247 -0.176 1.890", "H 0.311 -0.142 -1.712", "H 0.716 -2.138 -2.011"], "the reactants' complex": ["O 1.130 -2.423 0.425", "In -0.328 -1.641 -0.929", "O -1.348 -3.350 -1.504", "O 1.041 -0.572 -2.117", "O -1.055 -0.369 0.630", "In -0.734 1.802 0.594", "O 1.309 1.335 -0.353", "Cl 0.078 4.157 0.886", "Cl -2.892 2.178 1.827", "O -1.478 1.914 -1.394", "O 0.379 1.295 2.582", "O 2.217 -0.378 1.610", "O -1.931 -0.492 -2.167", "H 1.770 -2.973 -0.050", "H 1.217 0.675 -1.117", "H 0.615 -0.282 -2.937", "H -2.257 2.488 -1.428", "H 1.835 0.834 0.313", "H -0.941 -4.114 -1.068", "H -0.819 -0.733 1.497", "H 0.808 2.078 2.964", "H 1.114 0.654 2.367", "H 3.076 -0.606 1.994", "H 1.848 -1.220 1.169", "H -1.826 0.492 -1.886", "H -2.830 -0.749 -1.907"], "saddle 1": ["O 0.622 -0.691 -3.784", "In 0.245 -0.384 -1.781", "O -0.640 1.694 -2.058", "O 0.981 -0.245 2.187", "O 1.622 0.473 -0.507", "In -0.027 1.559 1.828", "O -0.776 2.749 0.266", "Cl 1.994 3.022 2.202", "Cl -1.278 2.178 3.870", "O -1.759 0.153 1.306", "O 1.003 -2.528 -1.340", "O 0.701 -2.708 1.284", "O -1.591 -0.991 -0.974", "H 0.462 0.134 -4.266", "H -1.702 -0.321 0.394", "H 1.796 -0.088 2.687", "H -2.606 0.624 1.305", "H -0.723 2.140 -1.132", "H -1.530 1.688 -2.443", "H 1.637 -0.028 0.330", "H 1.944 -2.643 -1.549", "H 0.923 -2.650 -0.344", "H 0.783 -1.775 1.648", "H -0.204 -2.984 1.490", "H -1.606 -1.953 -0.853", "H -0.268 3.575 0.236"], "the products' complex": ["O -2.684 0.842 -1.679", "In -0.666 1.084 -1.141", "O 1.131 1.414 -0.072", "O -1.444 0.519 0.940", "O -0.227 -1.106 -1.603", "In 1.346 -2.255 1.455", "O 1.949 -1.994 -0.538", "Cl 2.998 -2.990 3.096", "Cl 0.305 -4.489 0.934", "O -0.460 -1.493 2.200", "O 2.079 -0.098 1.726", "O -1.233 3.305 -0.457", "O 0.148 1.801 -2.955", "H -2.788 1.086 -2.611", "H 1.842 1.632 -0.692", "H -1.049 -0.299 1.416", "H -1.119 -2.204 2.226", "H 0.651 -1.457 -1.211", "H -2.402 0.369 0.908", "H -0.920 -1.695 -1.265", "H 1.678 0.528 0.999", "H 1.826 0.278 2.583", "H -0.920 3.510 0.440", "H 2.591 -1.269 -0.590", "H -2.196 3.429 -0.423", "H -0.436 1.551 -3.687"]}, "run_times": ["search by a learned potential (OrbMol-v2) plus a model of solvation (26 atoms): 599 s on 32 vCPUs (Intel Xeon).", "convergence of saddles, with the descents to their ends, by B3LYP-D4 in C-PCM water, in PySCF, 2 runs (26 atoms): 443 to 1,823 s each on 16 vCPUs (Intel Xeon).", "relaxation of the lowest candidates by B3LYP-D4 in C-PCM water, in PySCF, 3 runs (26 atoms): 210 to 723 s each on 16 vCPUs (AMD EPYC, Intel Xeon).", "search by a learned potential (OrbMol-v2) plus a model of solvation, 7 runs (11 to 26 atoms): 80 to 891 s each on 16 vCPUs (AMD EPYC, Intel Xeon).", "vibrations by B3LYP-D4 in C-PCM water, in PySCF, 3 runs (26 atoms): 803 to 1,119 s each on 32 vCPUs (AMD EPYC).", "def2-TZVPD single points in PySCF, in four functionals in SMD water, and in ωB97M-V also in C-PCM and a vacuum, 5 runs (26 atoms): 695 to 970 s each on 8 vCPUs (AMD EPYC, Intel Xeon).", "relaxation of the lowest candidates by B3LYP-D4 in C-PCM water, in PySCF (15 atoms): 337 s on 8 vCPUs (AMD EPYC).", "vibrations by B3LYP-D4 in C-PCM water, in PySCF (15 atoms): 298 s on 16 vCPUs (AMD EPYC).", "relaxation of the lowest candidates by B3LYP-D4 in C-PCM water, in PySCF, 4 runs (3 to 11 atoms): 17 to 154 s each on 4 vCPUs (AMD EPYC, Intel Xeon).", "vibrations by B3LYP-D4 in C-PCM water, in PySCF, 4 runs (3 to 11 atoms): 7 to 196 s each on 4 vCPUs (AMD EPYC).", "search by a learned potential (OrbMol-v2) plus a model of solvation, 3 runs (3 to 10 atoms): 10 to 211 s each on 4 vCPUs (AMD EPYC).", "def2-TZVPD single points in PySCF, in four functionals in SMD water, and in ωB97M-V also in C-PCM and a vacuum, 5 runs (3 to 15 atoms): 18 to 442 s each on 4 vCPUs (AMD EPYC)."]}